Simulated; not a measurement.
{"formula": "Yb2CoH5", "space_group": "I4mm", "property": "magnetic ground state among collinear orders", "method": {"name": "r²SCAN", "program": "dft", "known_error": "On metals of V to Ni other than oxides and halides in our tests, it told rightly whether a magnet has a net moment or is an antiferromagnet in 82 of 96, made strong magnets' net moments 14% too large on average, and gave moments to 13 of 22 that have no magnetic order. Its competing phases and elements may have used any of our builds. Put on one zero, their energies agreed within 0.13 meV per atom in nine of ten, but about one magnetic run in fifty ended in another state."}, "notes": ["The moments are spins alone, and a site's is that within a sphere whose radius is about 0.4 of its atom's shortest bond.", "The values with spin–orbit coupling rest on a further run, with no atom moved and the spins started along c. All the others leave it out.", "The polarisation is averaged over about 0.1 eV.", "r²SCAN binds trivalent Yb too weakly, by about 0.6 eV for each Yb atom beyond its usual error, and divalent YbCl₂ by 0.4, in our tests against measurement.", "r²SCAN puts the magnetic metals Cr, Fe and Co too low in energy beside many of their compounds, so this crystal's energy above the hull may be too high."], "caution": "Some of these results are doubtful; see the notes after them.", "structure": {"cell": {"a": 4.842, "c": 6.984}, "sites": [["Yb", "4b", 0, 0.5, 0], ["Co", "2a", 0, 0, 0.2398], ["H", "2a", 0, 0, 0.0073], ["H", "8c", 0.2297, 0.2297, 0.2558]], "relaxed_in": "r²SCAN", "starting_structure": "a calculated one from the Alexandria database"}, "values": {"magnetic_order": "ferrimagnetic", "kind_of_order_is_decided_in_this_method": true, "net_moment_μB_per_formula_unit": 0.0, "site_moments_μB": {"Yb": -0.15, "Co": 0.32}, "spin_polarisation_at_fermi_level_percent": 98, "whole_band_gap_of_the_insulating_spin_eV": 0.28, "with_spin_orbit": {"sizes_of_spin_moments_μB": {"Yb": 0.16, "Co": 0.45}, "net_spin_moment_μB_per_formula_unit": 0.15}, "without_it_on_the_same_k_points": {"sizes_of_spin_moments_μB": {"Yb": 0.15, "Co": 0.32}, "net_spin_moment_μB_per_formula_unit": 0.0}, "list_of_orders": [{"order": "parallel spins on Co", "energy_meV_per_magnetic_atom": 0}, {"order": "spins opposed in none of the Co–Co pairs at 4.84 Å and all at 4.89 Å", "energy_meV_per_magnetic_atom": 4.5}, {"order": "spins opposed in half of the Co–Co pairs at 4.84 Å and half at 4.89 Å (0.2 μB on Co)", "energy_meV_per_magnetic_atom": 5.1}, {"order": "no moments", "energy_meV_per_magnetic_atom": 5.5}]}, "ground_state": {"method": "r²SCAN", "program": "dft", "energy_above_hull_meV_per_atom": 39}, "notes_on_the_results": {"notes": ["By their coarse meshes of k-points, the list's energies can be several meV off.", "The sites' moments are cancelled by an opposed spin that is spread over the other atoms and between them. DFT often gives a metal weak moments that the real one lacks, so this one's may not be real.", "This is the lowest state found from five collinear starts. The list's distances and energies, per Co, are from rougher runs with fewer k-points, on the structure relaxed from parallel spins. With the full k-points, and relaxed only where that promised a gain, the best other state whose large spins aren't parallel lies 4.7 meV per Co higher.", "It is a half-metal, with its gap in the spin of the negative moments. r²SCAN puts ytterbium's filled 4f states too high, which often closes a gap, and then makes its magnetic order and spin polarisation unreliable. In that functional the crystal's electrons nearly fill whole bands, so the real one may well be a semiconductor.", "Spin–orbit coupling takes the ground state's density of states at the Fermi level from 0.57 to 0.13 per eV per atom. So large a change may come from a sharp peak, and is then unreliable."]}}